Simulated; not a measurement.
{"formula": "Mg7Ga", "space_group": "P-6m2", "property": "plasma frequency and Fermi velocity", "method": {"name": "r²SCAN", "program": "The DFT code and BoltzTraP2 26.3.1", "known_error": "In our tests on 28 metals, its plasma frequencies missed the measured ones by 13% in the median and were mostly too high, most of all in the magnets Fe and FeSn, at 1.7 and 2.6 times the measured."}, "notes": ["BoltzTraP2 interpolated the bands from 1615 irreducible k-points. The sums over the Fermi surface are at 300 K, without spin–orbit coupling. The plasma frequency is Drude's, unscreened. All electrons are taken to have one mean free path λ, which isn't calculated. Correlations that make electrons heavier are left out."], "values": {"plasma_frequency_eV": 5.85, "rms_fermi_velocity_1e5_m_per_s": 8.88, "resistivity_times_mean_free_path_1e-16_ohm_m2": 13.4, "lowest_plasma_frequency_eV": 5.8, "highest_plasma_frequency_eV": 5.95, "resistivity_times_mean_free_path_along_best_axis_1e-16_ohm_m2": 13.1, "resistivity_times_mean_free_path_along_worst_axis_1e-16_ohm_m2": 13.6}, "structure": {"cell": {"a": 6.246, "c": 5.071}, "sites": [["Mg", "1a", 0, 0, 0], ["Mg", "3j", 0.4977, 0.5023, 0], ["Mg", "3k", 0.8338, 0.1662, 0.5], ["Ga", "1d", "1/3", "2/3", 0.5]], "relaxed_in": "r²SCAN", "starting_structure": "a calculated one from the Materials Project"}, "ground_state": {"method": "r²SCAN", "program": "dft", "energy_above_hull_meV_per_atom": 37, "magnetic_order": "none"}, "notes_on_the_results": {"notes": ["The plasma frequency is 5.80 eV in the ab plane and 5.95 along c, with a root mean square of 5.85. On their own k-mesh, these sums have 0.36 states per eV and atom at the Fermi level.", "The resistivity times λ is 13.6 × 10⁻¹⁶ Ω m² in the ab plane and 13.1 along c, with a harmonic mean of 13.4."]}, "run_times": {"this_property": ["r²SCAN single point with band energies, 2 runs (8 atoms, 392 k-points): 33 s (bands at 50 k-points) and 36 s (bands at 112 k-points) on 4 vCPUs (Intel Xeon).", "r²SCAN single point with band energies, 7 runs (8 atoms, 392 k-points): from 11 s (bands at 320 k-points) to 31 s (bands at 1,615 k-points) on 16 vCPUs (AMD EPYC), summing to 2.0 min.", "BoltzTraP2, band interpolation and Boltzmann transport, 5 runs (8 atoms, 8 bands): from 13 s (112 irreducible k-points) to 30 s (1,615 irreducible k-points) on 4 vCPUs (AMD EPYC), summing to 91 s.", "Together these used 43 vCPU-minutes."]}}